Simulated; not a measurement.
{"formula": "Pb0.5Ti0.5O2", "space_group": "P4_2/mnm", "property": "random alloy", "of": {"alloy": "Pb1-xTixO2", "x": 0.5}, "method": {"name": "r²SCAN on a special quasirandom cell of 126 atoms, at 0 K and without the entropy of mixing; the gap is HSE06's without spin–orbit coupling, self-consistent on one k-point, plus what a dense mesh adds in the end members, and with degenerate band edges averaged", "program": "The DFT code, and icet 4.0 for the arrangement", "known_error": "In our tests on seven alloys with a gap and no moments, whose interaction parameters were between 0 and 0.25 eV, those lay 0.03 eV from measured or fitted values on average, usually above."}, "notes": ["Those differ slightly, which adds to the error of any difference between the runs, and can by itself fail a check.", "The distances are means over each shared site's 6 nearest atoms.", "The formation energy is relative to fcc Pb, ω-Ti (lower in r²SCAN than its usual form) and O₂ molecules.", "The TiO₂ on the hull lies 14 meV per atom below its usual form, which is in space group P4_2/mnm (COD 9001681)."], "caution": "Some of these results are doubtful; see the notes after them.", "structure": {"cell": {"a": 4.802, "c": 3.188}, "sites": [[{"Pb": 0.5, "Ti": 0.5}, "2a", 0, 0, 0], ["O", "4f", 0.3058, 0.3058, 0]], "relaxed_in": "r²SCAN", "starting_structure": "one between the relaxed PbO2 and TiO2, both begun in the structure of PbO2, which is a measured one from the Crystallography Open Database"}, "values": {"band_gap_eV": null, "end_members_gaps_in_this_structure_eV": {"TiO2": 3.38}, "mixing_energy_meV_per_atom": 48.7, "interaction_parameter_eV_per_shared_site": 0.584, "formation_energy_eV_per_atom": -2.089, "density_g_per_cm3": 7.21, "volume_Å3_per_atom": 12.25, "volume_above_vegards_law_percent": 0.7, "mean_nearest_neighbour_distances_Å": {"Pb–O": 2.16, "Ti–O": 2.0}}, "ground_state": {"method": "r²SCAN", "program": "dft", "energy_above_hull_meV_per_atom": 56}, "notes_on_the_results": {"notes": ["Its gap in HSE06 has no value. Taken as they stand, this cell's levels give 2.30 eV, but that is 0.5 eV above the line between the end members' gaps, and so small a cell probably lacks the clusters that would narrow it. The rise could instead come from a band edge that is a different state in each end member.", "PbO2 has no gap in this structure.", "By a learned potential, TiO2 would distort in this structure and gain 1 meV per atom. Its energy and volume leave that out, while the alloy's cell was free to distort, so the mixing energy may be too low, and the departure from Vegard's law may be the distortion's.", "Among measured and predicted phases the hull is of PbO2 (P4_2/mnm) and TiO2 (I4_1/amd), and lies 7 meV per atom below the end members in this structure, from which the mixing energy is taken.", "The structure is the supercell's average, in PbO2's symmetry, and the atoms lie up to 0.33 Å from its sites. A learned potential took the relaxation's first steps, and DFT finished it."]}, "run_times": {"this_property": ["r²SCAN single point, 5 runs (6 atoms): from 4 s (432 k-points) to 6 s (980 k-points) on 4 vCPUs, summing to 25 s.", "r²SCAN relaxation (6 atoms, 192 k-points, 6 steps): 8 s on 4 vCPUs (Intel Xeon Platinum 8375C).", "r²SCAN single point with band energies, 6 runs (6 atoms): from 3 s (21 k-points, bands at 7 k-points) to 11 s (504 k-points, bands at 776 k-points) on 4 vCPUs, summing to 32 s.", "r²SCAN single point with band energies (126 atoms, 1 k-point, bands at 13 k-points): 2.6 min on 16 vCPUs (Intel Xeon).", "r²SCAN single point with density of states (6 atoms, 250 k-points, 2,000-point k-mesh for the density of states): 20 s on 4 vCPUs (AMD EPYC 7R43).", "r²SCAN+SOC single point with density of states (6 atoms, 250 k-points, 2,000-point k-mesh for the density of states): 44 s on 4 vCPUs (AMD EPYC 9R45).", "r²SCAN+SOC single point with band energies (6 atoms, 250 k-points, bands at 12 k-points): 3 s on one H100 GPU.", "r²SCAN+SOC single point with band energies, 2 runs (6 atoms, 21 k-points, bands at 7 k-points): 5 to 6 s each on 4 vCPUs (Intel Xeon).", "r²SCAN+SOC single point with band energies (126 atoms, 1 k-point, bands at 1 k-point): 75 s on 16 vCPUs (Intel Xeon).", "The learned potential PET-MAD, first guess at the structure, which DFT may not use (6 atoms): 11 s on 4 vCPUs (AMD EPYC).", "r²SCAN single point, 5 runs (6 atoms): from 3 s (168 k-points) to 14 s (90 k-points, spin-polarised) on 4 vCPUs (Intel Xeon), summing to 36 s.", "r²SCAN relaxation, 3 runs (6 atoms): from 7 s (90 k-points, 2 steps) to 8 s (54 k-points, 7 steps) on 4 vCPUs (Intel Xeon), summing to 23 s.", "r²SCAN relaxation (126 atoms, 2×2×2 k-mesh, 8 steps): 1.8 min on 16 vCPUs (Intel Xeon).", "r²SCAN single point with band energies, 2 runs (6 atoms, 144 k-points): 5 s (bands at 13 k-points) and 8 s (bands at 106 k-points) on 4 vCPUs (Intel Xeon).", "The learned potential PET-MAD, relaxations of the shaken end members, with the choice of their supercell (126 atoms): 67 s on 4 vCPUs (AMD EPYC).", "HSE06 single point with band energies (6 atoms, 250 k-points, bands at 7 k-points): 2.6 min on 16 vCPUs (Intel Xeon).", "HSE06 single point with band energies, 3 runs (6 atoms, bands at 7 k-points): from 6 s (21 k-points) to 21 s (200 k-points) on 16 vCPUs (Intel Xeon), summing to 36 s.", "icet and the learned potential PET-MAD, search for a special quasirandom structure, and its relaxation to start DFT from (126 atoms): 78 s on 4 vCPUs (AMD EPYC).", "HSE06 single point with unfolded bands, 2 runs (126 atoms, 1 k-point, bands at 2 k-points): 33 to 81 min each on 16 vCPUs (Intel Xeon).", "Together these used 33 vCPU-hours and 3 s of an H100.", "Of these, the runs added for a random alloy's supercell (methods run: r²SCAN, a learned potential, HSE06, r²SCAN+SOC) used 33 vCPU-hours.", "A calculation may also rest on runs that weren't added for it.", "Its runs, timed or not, include those on its pure end members."]}}